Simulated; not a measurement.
{"formula": "MgV2Cl6", "space_group": "C2/m", "property": "relaxed structure and formation energy", "method": {"name": "r²SCAN+U+rVV10 (U = 1 eV on V)", "program": "dft", "known_error": "On oxides and halides with a U in our tests, it missed measured formation enthalpies by 0.03 eV per atom and volumes by 2% on average. Its competing phases and elements may have used any of our builds. Put on one zero, their energies agreed within 0.13 meV per atom in nine of ten, but about one magnetic run in fifty ended in another state."}, "notes": ["A learned potential took the relaxation's first steps, and DFT finished it. No distortion of lower symmetry was looked for, except any that an order of spins or orbitals brings, so the crystal may be unstable against one.", "The hull is built from a list of measured and predicted phases of these elements, in the same method. Most of those were relaxed by a learned potential and then loosely by DFT, which in a few left the potential's cell as it was.", "The energies of the metals with a U, and of O₂, F₂ and Cl₂, each have a shift that is fitted to measured formation enthalpies.", "A label such as Cl1 counts that element's sites, in the structure's order.", "The formation energy is relative to hcp Mg, V's fitted energy and Cl₂'s fitted energy.", "Our list of phases has no other structure of this formula, so none was compared.", "Its gap is called direct or indirect in the zone of the magnetic cell, which is twice as large as the crystal's primitive cell and folds its bands.", "In our tests on five chlorides and bromides, the gap in r²SCAN with a U was up to 1.5 eV too narrow.", "r²SCAN+U+rVV10 can choose the wrong magnetic order, or give one to a crystal that really has none."], "caution": "Some of these results are doubtful; see the notes after them.", "structure": {"cell": {"a": 13.212, "b": 3.586, "c": 8.519, "beta": 104.42}, "sites": [["Mg", "2a", 0, 0, 0], ["V", "4i", 0.3331, 0, 0.666], ["Cl", "4i", 0.0319, 0, 0.3017], ["Cl", "4i", 0.3019, 0, 0.3652], ["Cl", "4i", 0.3654, 0, 0.9676]], "relaxed_in": "r²SCAN+U+rVV10 (U = 1 eV on V)", "before_relaxation": {"source": "a calculated one from the Alexandria database", "space_group": "C2/m", "cell": {"a": 13.708, "b": 3.653, "c": 9.497, "beta": 111.59}, "sites": [["Mg", "2a", 0, 0, 0], ["V", "4i", 0.3345, 0, 0.6676], ["Cl", "4i", 0.033, 0, 0.2794], ["Cl", "4i", 0.2984, 0, 0.3907], ["Cl", "4i", 0.3643, 0, 0.9426]]}}, "values": {"formation_energy_eV_per_atom": -1.8, "energy_above_hull_meV_per_atom": 0, "band_gap_eV": 3.27, "gap_is_direct": true, "least_direct_gap_eV": 3.27, "density_g_per_cm3": 2.88, "volume_Å3_per_atom": 21.72, "magnetic_order": "antiferromagnetic", "kind_of_order_is_decided_in_this_method": true, "net_moment_μB_per_formula_unit": 0.0, "dimensions_of_bonding": 2, "is_polar": false, "nearest_neighbours_Å": {"Mg–Cl": 2.49, "V–Cl": 2.49}, "neighbours": {"Mg": "6 Cl (4 at 2.49 and 2 at 2.50 Å) [MgCl₆ octahedron]", "V": "6 Cl (1 at 2.49 and 5 at 2.50 Å) [VCl₆ octahedron]", "Cl1": "2 V at 2.50 Å and 1 Mg at 2.50 Å", "Cl2": "3 V (1 at 2.49 and 2 at 2.50 Å)", "Cl3": "2 Mg at 2.49 Å and 1 V at 2.50 Å"}, "shortest_distances_of_other_pairs_Å": {"Mg–Mg": 3.59, "V–V": 3.59, "Mg–V": 3.61}, "lowest_mixture_of_other_formulas": [{"formula": "VCl2", "space_group": "P-3m1", "share_of_atoms": 0.667, "formation_energy_eV_per_atom": -1.623, "structure_is_from": "the Materials Project"}, {"formula": "MgCl2", "space_group": "R-3m", "share_of_atoms": 0.333, "formation_energy_eV_per_atom": -2.155, "structure_is_from": "the Materials Project"}], "energy_above_that_mixture_meV_per_atom": 0}, "notes_on_the_results": {"notes": ["Through its 6 Cl, Mg shares edges with 2 Mg and 4 V. Through its 6 Cl, V shares edges with 2 Mg and 4 V.", "The strongest bonds, judged by their lengths, form layers, and the shortest contact between those is Cl–Cl at 3.68 Å.", "In its magnetic order, a distortion strains the crystal by up to 0.4% and shifts atoms by up to 0.02 Å, which is averaged out in the structure that is given.", "Occupations of the d shells' natural orbitals, out of 1 for each spin, with U = 1 eV on V: V, majority 0.99 × 3, 0.16 × 2 and minority 0.13 × 2, 0.04, 0.03 × 2."]}, "run_times": {"relaxation_and_ground_state": ["The learned potential PET-OMat, first guess at the structure, which DFT may not use (9 atoms): 10 s on 4 vCPUs (AMD EPYC).", "r²SCAN+U+rVV10 single point, 8 runs: from 7 s to 11 s (both of those: 9 atoms, 36 k-points, spin-polarised, light settings) on 4 vCPUs (AMD EPYC), summing to 72 s.", "r²SCAN+U+rVV10 single point, 17 runs (spin-polarised, light settings): from 5 s (18 atoms, 24 k-points) to 12 s (9 atoms, 108 k-points) on 16 vCPUs, summing to 2.0 min.", "r²SCAN+U+rVV10 relaxation, 6 runs (spin-polarised): from 5 s (9 atoms, 60 k-points, 2 steps) to 45 s (18 atoms, 120 k-points, 2 steps) on 16 vCPUs, summing to 1.8 min.", "r²SCAN+U+rVV10 single point with band energies, 3 runs (18 atoms, 120 k-points, spin-polarised): from 56 s (bands at 30 k-points) to 73 s (bands at 38 k-points) on 16 vCPUs (Intel Xeon), summing to 3.2 min.", "Together these used 2.0 vCPU-hours."]}}